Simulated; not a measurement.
{"formula": "OsB2", "space_group": "Pmmn", "property": "relaxed structure and ground state", "method": {"name": "MS2", "program": "VASP 6.6.1", "in_general": "The crystal is relaxed with density functional theory in VASP, a plane-wave PAW code, using MS2, a meta-GGA functional, with spin. DFT starts from a learned potential's guess (PET-MAD or PET-OMat) where that lies near the starting structure, and from the starting structure too where the guess goes far. A few collinear magnetic orders are tried wherever a moment survives, and the relaxation keeps the starting symmetry unless such an order lowers it. All this is at 0 K, for perfectly ordered crystals, without zero-point energy, spin–orbit coupling, a Hubbard U or long-range dispersion forces. VASP gives the energies, forces and stresses, and our own optimiser moves the atoms and the cell, with the stress corrected for the finite cutoff. In our tests, runs on one structure settled in states up to 0.17 eV per atom apart, and volumes were up to 8% too small."}, "values": {"volume_Å3_per_atom": 9.01, "density_g_per_cm3": 13.01, "formation_energy_eV_per_atom": -0.095, "band_gap_eV": 0.0, "magnetic_order": "none"}, "structure": {"origin_choice": 2, "cell": {"a": 2.85, "b": 4.649, "c": 4.08}, "sites": [["Os", "2a", 0.25, 0.25, 0.1517], ["B", "4e", 0.25, 0.0578, 0.6352]], "relaxed_in": "MS2", "starting_structure": "a measured one from the Crystallography Open Database", "before_relaxation": {"space_group": "Pmmn", "origin_choice": 2, "cell": {"a": 2.872, "b": 4.684, "c": 4.076}, "sites": [["Os", "2a", 0.25, 0.25, 0.1535], ["B", "4e", 0.25, 0.058, 0.632]]}}, "measured": ["Measured at an unlisted temperature: a = 2.872 Å, b = 4.684 Å and c = 4.076 Å (Acta Chemica Scandinavica, 1963; COD 1510804). The relaxed volume is 1.4% smaller. In the measured cell, the relaxed fractional coordinates put every atom within 0.02 Å of its measured place."], "notes_on_the_results": {"notes": ["Relaxed OsB₂: space group Pmmn, 6 atoms in the primitive cell, 9.01 Å³ per atom, 13.01 g/cm³", "Neighbours: Os has 8 B (2 at 2.17, 4 at 2.20 and 2 at 2.29 Å) and 6 Os (2 at 2.85 and 4 at 2.99 Å). B has 3 B (1 at 1.79 and 2 at 1.88 Å) and 4 Os (1 at 2.17, 2 at 2.20 and 1 at 2.29 Å).", "Formation energy: −0.095 eV per atom, from hcp Os (space group P6_3/mmc) and α-rhombohedral B (space group R-3m).", "Magnetism: no moments. No lower state came from starting with parallel spins.", "Band gap (MS2): none, so it is a metal. The density of states at the Fermi level, averaged over about 0.1 eV, is 0.20 per eV per atom."]}, "run_times": {"this_calculation": ["VASP, MS2 single point, 4 runs (6 atoms): from 33 s (420 k-points, light settings) to 82 s (420 k-points, spin-polarised, light settings) on 4 vCPUs (AMD EPYC), summing to 3.7 min.", "The learned potential PET-OMat, finite-difference Hessian to precondition DFT's relaxation, 2 runs (6 atoms): 9 to 12 s each on 4 vCPUs (AMD EPYC).", "VASP, MS2 relaxation (6 atoms, 360 k-points, 4 steps): 2.6 min on 4 vCPUs (AMD EPYC).", "VASP, MS2 relaxation (6 atoms, 840 k-points, 3 steps): 1.7 min on 16 vCPUs (AMD EPYC).", "VASP, MS2 single point with band energies (6 atoms, 784 k-points, bands at 345 k-points): 2.0 min on 16 vCPUs (AMD EPYC).", "Together these used 85 vCPU-minutes."]}}